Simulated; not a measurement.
{"formula": "SrAgP", "space_group": "P6_3/mmc", "property": "point defect", "of": {"defect": "Ag vacancy"}, "method": {"name": "r²SCAN supercell at one k-point, searched from several starting structures in PBEsol, corrected for its size, and set against HSE06's band edges", "program": "VASP 6.6.1, with our DFT code for the band edges and the permittivity, and pydefect 0.10.1 for the correction", "known_error": "This sort of defect wasn't checked systematically, but donors' levels deeper than 0.1 eV were 0.4 eV from measured ones on average, and anion vacancies' 0.6 eV; formation energies were 0.5 eV off for Schottky and Frenkel pairs, nearly all in halides, and a like calculation of neutral oxygen vacancies was 0.8 eV off."}, "notes": ["Charges from +1 to −1 were calculated, in a supercell of 48 atoms whose images lie 11.3 Å apart. There, at one mean-value k-point, away from Γ, VASP relaxed six defect structures with PBEsol, and then, with r²SCAN, the best at each charge that the defect held. A relaxation stops, often at its first step in the second functional, once it is predicted to gain under 4 meV more in the first or 8 meV in the second, and that gain is counted. One that runs out of steps may have up to 50 meV left. The size correction (after Kumagai and Oba) uses a static permittivity of 20 to 24 by axis."], "values": {"host_band_gap_eV": 0.89, "stable_charges": [0, -1], "transition_levels": [{"charges": "0/-1", "above_valence_band_eV": 0.01, "below_conduction_band_eV": 0.88, "kind": "shallow acceptor"}], "formation_energy_with_fermi_level_at_valence_band_top_eV": {"0": 0.18, "-1": 0.19}, "formation_energy_with_fermi_level_in_mid_gap_eV": -0.26, "growth_for_these_energies": {"favours_the_defect": "most", "chemical_potentials_from_elements_at_0_K_eV": {"Ag": -0.17}, "in_equilibrium_with": ["solid SrP from the Materials Project"]}, "opposite_growth": {"chemical_potentials_from_elements_at_0_K_eV": {"Ag": 0.0}, "in_equilibrium_with": ["elemental Ag"], "adds_to_formation_energy_eV": 0.17}}, "structure": {"cell": {"a": 4.407, "c": 8.321}, "sites": [["Sr", "2a", 0, 0, 0], ["Ag", "2c", "1/3", "2/3", 0.25], ["P", "2d", "1/3", "2/3", 0.75]], "relaxed_in": "r²SCAN", "starting_structure": "a measured one from the Crystallography Open Database"}, "ground_state": {"method": "r²SCAN", "program": "our DFT code", "energy_above_hull_meV_per_atom": 0, "magnetic_order": "none"}, "notes_on_the_results": {"notes": ["Aligned by the mean electrostatic potential, HSE06's valence-band top lies 0.28 eV below r²SCAN's, and its conduction-band bottom 0.03 eV above r²SCAN's, whose gap is 0.58 eV with the supercell's settings. Unless it is said below, a deep level stays put while those edges move, so its depth changes by that edge's shift.", "The level (0/−1) is shallow: no deeper state of its hole was found by a search that began in PBEsol, and a hydrogen-like model with a calculated band mass of 0.2 free-electron masses binds it by under 0.01 eV.", "At a charge of −1, its 3 nearest P (at first 2.54 Å away) move about 0.05 Å outwards.", "With the Fermi level less than 0.70 eV below the conduction-band bottom its energy is below zero, so it would form until it had pushed the Fermi level back.", "The remaining notes are on the crystal's structure and ground state.", "At its size, the gap in r²SCAN is typically 20 to 40% too narrow, by our tests, and can be under half the real one."]}, "run_times": {"this_property": ["Our DFT code, r²SCAN single point (6 atoms, 75 k-points): 5 s on 4 vCPUs (AMD EPYC).", "Our DFT code, HSE06 single point with band energies (6 atoms, 144 k-points, bands at 1 k-point): 20 s on 16 vCPUs (AMD EPYC).", "Our DFT code, r²SCAN single point with band energies (6 atoms, 196 k-points, bands at 4 k-points): 8 s on 4 vCPUs (AMD EPYC).", "Our DFT code, r²SCAN DFPT Γ-point phonons, permittivity and Born charges with their ground state (6 atoms, 405 k-points, further k-points of its own for the field's response): 49 s on 16 vCPUs (AMD EPYC).", "pydefect, finite-size charge corrections, 5 runs: 2 to 3 s each on 4 vCPUs (AMD EPYC), summing to 13 s.", "Its runs, timed or not, include those on the perfect crystal, and any on an element, but not those behind its hull of competing phases."]}}